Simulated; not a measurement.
{"formula": "MgMnV(PO4)2F2", "space_group": "P1", "property": "altermagnetism and spin splitting", "method": {"name": "r²SCAN+U (U = 1.7 eV on Mn and 1 eV on V)", "program": "dft", "known_error": "Its classing of a given order agreed with a second analysis for all 137 antiferromagnets in our tests, so it is as sure as the calculated order and structure."}, "notes": ["The remaining notes are on the crystal's structure and ground state.", "In our tests on oxides, the gap in r²SCAN with a U missed measured ones by 0.5 eV on average, and was about as often too wide as too narrow.", "r²SCAN+U can choose the wrong magnetic order, or give one to a crystal that really has none."], "caution": "The crystal's structure or ground state is in some doubt; see the notes after the results.", "structure": {"cell": {"a": 5.265, "b": 5.277, "c": 7.464, "alpha": 105.65, "beta": 109.98, "gamma": 97.18}, "sites": [["Mg", "1a", 0, 0, 0], ["Mn", "1a", 0.411, 0.0818, 0.7997], ["V", "1a", -0.0662, 0.5943, 0.3315], ["P", "1a", 0.3063, 0.6287, 0.0582], ["P", "1a", 0.5715, 0.5413, 0.5961], ["O", "1a", 0.1118, 0.7366, 0.1668], ["O", "1a", 0.2737, 0.4823, 0.4372], ["O", "1a", 0.2501, 0.7733, 0.9007], ["O", "1a", 0.2192, 0.3184, 0.9714], ["O", "1a", 0.6019, 0.3645, 0.7243], ["O", "1a", 0.68, 0.8409, 0.7302], ["O", "1a", 0.6146, 0.7227, 0.1986], ["O", "1a", 0.7584, 0.4771, 0.4705], ["F", "1a", 0.078, -0.0619, 0.5223], ["F", "1a", 0.7995, 0.2394, 0.112]], "relaxed_in": "r²SCAN+U (U = 1.7 eV on Mn and 1 eV on V)", "starting_structure": "a calculated one from the Materials Project"}, "values": {"is_altermagnet": false, "largest_spin_moment_within_a_sphere_μB": 4.09}, "ground_state": {"method": "r²SCAN+U", "program": "dft", "energy_above_hull_meV_per_atom": 61, "magnetic_order": "antiferromagnetic"}, "notes_on_the_results": {"notes": ["In the calculated order, spins are opposed in all of the Mn–V pairs at 3.56 Å and in all at 3.94 Å. The real crystal's pattern can be another.", "It isn't an altermagnet, since a translation takes one spin's atoms to the other's, which makes the two spins' bands the same at every k-point. None of the orders that were searched is one.", "The remaining notes are on the crystal's structure and ground state.", "The crystal's relaxation moved far from the starting structure.", "Another structure of this formula, one from the Materials Project in space group P-1, lies 6 meV per atom below the crystal."]}}